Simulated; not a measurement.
{"material": "Al0.67Sc0.33N with Zn on 18.8% of the cation sites and compensating vacancies on 6.25% of the N sites, stress-free", "series": ["Wurtzites with 9 Zn on cation sites and 3 anion vacancies, in a cell of 48 formula units, stress-free: the host changes", "Al0.67Sc0.33N with 9 X on cation sites and 3 anion vacancies, in a cell of 48 formula units, stress-free: the element X changes", "Al0.67Sc0.33N with 3n Zn on cation sites and n anion vacancies, in a cell of 48 formula units, stress-free: the number n changes"], "method": "Plane-wave PAW DFT in our DFT code, with static nuclei, in a neutral periodic cell of 48 formula units, Al23Sc16Zn9N45. Structures were searched with the learned potential PET-MAD, which also proposed the steps, and relaxed on r²SCAN+rVV10's forces at the k-point (¼, ¼, ¼). Values in r²SCAN, PBEsol and LDA are each relaxed again in that functional, on its own lattice, and HSE06's are single points on the r²SCAN+rVV10 structures. Energies, gaps and charges are taken on four k-points that include Γ, after a search for lower electronic states, which also tries spin in the main method, and in the others if the gap is narrow. A gap is between the last filled and the first empty level there, a defect's included. The smooth cutoff is centred at 570 eV, or 510 eV in HSE06. The cell's size and c/a are free, and it keeps its hexagonal shape. The cations are in one fixed quasi-random arrangement. Coordinations are Hoppe's effective ones, with their weighted bond lengths. The dopants' and vacancies' sites aren't searched again in the reversed state, so it can differ in energy. Uniform reversal is a climbing elastic band on which the columns of atoms along c are held in step. The atoms are otherwise free. A barrier is its top over the starting state. That top wasn't tested for a second unstable direction, so a lower way may lie beside it. The polarisation is half the charge that a reversal moves along c, by Berry phases. Those phases, and the images' and the reversed state's energies, are at (¼, ¼, ¼). The steepest slope is the field along c at which the band's own path would run downhill throughout. Nothing is relaxed in a field, so it only estimates the intrinsic coercive field. Real films switch by nuclei and moving walls, at lower fields. The free path holds no atoms, and its barrier depends on the cell's size. It was searched with PET-MAD, on which its way between the saddles rests. The other methods have only the saddle that is highest in the main one.", "known_errors": ["The checks against measurements give mean differences, for r²SCAN+rVV10 unless another method is named. Our marks were set beforehand. A value's is in brackets, and changes between compositions or stresses have to be within 50% of their size, with 80% going the right way.", "The polarisation, against the remanent one of AlScN, AlBN, AlYN, AlGdN, GaScN and ZnMgO films: 7% off on 15 values (mark 10%); the changes are 37% off; 6 of 6 go the right way. This met our marks.", "The steepest slope of a uniform reversal's energy against its polarisation, in stress-free cells, against alloy films' coercive fields: 4.0 times as large on 9 values (mark 50%). This missed our marks. In clamped AlScN it's 6 times. Films switch by nuclei and moving walls.", "That slope's relative changes, against those of coercive fields: the changes are 39% off; 12 of 14 go the right way. This met our marks.", "Barriers have no measured values. Other dopants weren't checked, nor the effects of vacancies.", "VASP's r²SCAN+rVV10 differs by 1% on 6 barriers (of 228 meV per formula unit on average).", "In undoped crystals, on 24 barriers (of 409 meV per formula unit on average), the differences from the RPA are 3% for r²SCAN+rVV10, 4% for r²SCAN, 8% for PBEsol, 4% for LDA and 2% for HSE06.", "The free path is searched twice, the second time harder, and the lower sound one is kept. ", "Our DFT code warns that the Berry phases' mesh is coarse, but 2×2×4 k-points changed 7 polarisations by 0.2% at most.", "Another quasi-random arrangement of the dopants changed 12 uniform barriers by 4% on average, and 19 meV per formula unit at most."], "starting_state": {"r²SCAN+rVV10": {"a_A": 3.335, "c_A": 4.963, "c_over_a": 1.488, "mean_u": 0.4171, "least_and_most_buckling_of_a_column_A": [-0.09, 0.63], "volume_per_cation_site_A3": 23.91, "by_element": {"Al": {"coordination": 3.9, "bond_A": 1.897, "bader_charge_e": 2.49}, "Sc": {"coordination": 4.1, "bond_A": 2.096, "bader_charge_e": 1.88}, "Zn": {"coordination": 3.1, "bond_A": 1.972, "bader_charge_e": 1.0}, "N": {"coordination": 3.8, "bond_A": 1.957, "bader_charge_e": -2.14}}}, "gap_eV": {"r²SCAN+rVV10": 1.39, "HSE06": 2.16}}, "uniform_reversal": {"by the layered hexagonal structure": {"motion": "Each buckled layer flattens, and buckles the other way.", "barrier_meV_per_formula_unit": {"r²SCAN+rVV10": 40.9, "r²SCAN": 49.5, "PBEsol": 28.3, "HSE06": 44.7}, "polarisation_uC_per_cm2": {"r²SCAN+rVV10": 80.3, "r²SCAN": 81.7, "PBEsol": 78.6, "LDA": 77.8}, "steepest_slope_as_a_field_there_and_back_MV_per_cm": {"r²SCAN+rVV10": [12.4, 8.2], "r²SCAN": [13.9, 9.8], "PBEsol": [9.2, 5.7], "LDA": [8.3, 6.5]}, "reversed_state's_energy_meV_per_formula_unit": {"r²SCAN+rVV10": 2.8, "r²SCAN": 3.9, "PBEsol": 2.7, "LDA": 2.3}, "r²SCAN+rVV10": {"anions'_mean_travel_against_the_cations_A": 0.841, "effective_charge_of_an_anion_over_that_travel_e": -3.04, "images": {"charge_switched_uC_per_cm2": [0.0, 4.9, 12.0, 22.6, 37.4, 55.0, 74.8, 100.4, 118.0, 133.9, 146.1, 154.5, 160.6], "energy_meV_per_formula_unit": [0.0, 4.2, 16.9, 33.0, 40.4, 34.2, 21.2, 20.0, 25.8, 25.2, 17.3, 6.9, 2.8], "largest_force_left_eV_per_A": 0.05}}, "top": {"r²SCAN+rVV10": {"a_A": 3.429, "c_A": 4.523, "c_over_a": 1.319, "mean_u": 0.4599, "least_and_most_buckling_of_a_column_A": [-0.13, 0.28], "volume_per_cation_site_A3": 23.02, "by_element": {"Al": {"coordination": 3.9, "bond_A": 1.923, "bader_charge_e": 2.49}, "Sc": {"coordination": 4.4, "bond_A": 2.108, "bader_charge_e": 1.88}, "Zn": {"coordination": 3.2, "bond_A": 1.997, "bader_charge_e": 1.03}, "N": {"coordination": 4.0, "bond_A": 1.984, "bader_charge_e": -2.15}}}, "gap_eV": {"r²SCAN+rVV10": 1.1, "HSE06": 1.78}}}}, "lowest_free_path_found": {"search": "PET-MAD relaxed 10 paths, towards 1 reversed state. The one that was kept, by its r²SCAN+rVV10 top, began as the route by the layered hexagonal structure, taken as a moving front. It has 4 high summits in PET-MAD, of which r²SCAN+rVV10 refined 1.", "barrier_meV_per_formula_unit": {"r²SCAN+rVV10": 27.0, "r²SCAN": 35.1, "PBEsol": 18.3, "LDA": 14.6, "HSE06": 31.2}, "r²SCAN+rVV10": {"barrier_eV_per_cell": 1.3, "barrier_over_the_lowest_uniform_one": 0.66, "columns_at_the_top": {"under a fifth of the way": 7, "on their way": 16, "over four fifths of the way": 1}}, "top": {"r²SCAN+rVV10": {"a_A": 3.421, "c_A": 4.551, "c_over_a": 1.33, "mean_u": 0.4688, "least_and_most_buckling_of_a_column_A": [-0.22, 0.4], "volume_per_cation_site_A3": 23.05, "by_element": {"Al": {"coordination": 3.9, "bond_A": 1.913, "bader_charge_e": 2.49}, "Sc": {"coordination": 4.5, "bond_A": 2.119, "bader_charge_e": 1.88}, "Zn": {"coordination": 3.2, "bond_A": 2.013, "bader_charge_e": 1.02}, "N": {"coordination": 4.0, "bond_A": 1.982, "bader_charge_e": -2.15}}}, "gap_eV": {"r²SCAN+rVV10": 1.06, "HSE06": 1.74}}}, "changes": {"from": "AlN with Sc on 33.3% of the cation sites, stress-free", "the barrier to uniform reversal by the layered hexagonal structure, in meV per formula unit": {"r²SCAN+rVV10": -40.9, "r²SCAN": -41.7, "PBEsol": -24.4, "HSE06": -35.6, "methods_agree_on_the_sign": "yes"}, "the barrier on the lowest free path found, in meV per formula unit": {"r²SCAN+rVV10": -33.0, "r²SCAN": -23.0, "HSE06": -25.7, "methods_agree_on_the_sign": "yes"}, "the polarisation that reverses by the layered hexagonal structure, in μC/cm²": {"r²SCAN+rVV10": -30.2, "r²SCAN": -29.6, "PBEsol": -29.8, "LDA": -30.8, "methods_agree_on_the_sign": "yes"}}, "r²SCAN+rVV10_structure_at_the_top_by_the_layered_hexagonal_structure": {"cell_A": [[10.286, 0.0, 0.0], [0.0, 11.877, 0.0], [0.0, 0.0, 9.045]], "fractional_positions": {"Al": "0.0019 0.0117 0.0061; 0.1656 0.2403 0.9860; 0.9986 0.1665 0.2422; 0.0191 0.0220 0.4836; 0.9955 0.1627 0.7441; 0.1613 0.9230 0.2450; 0.9946 0.4953 0.4543; 0.9989 0.6989 0.7245; 0.1600 0.9266 0.7411; 0.3340 0.1666 0.2531; 0.5000 0.4047 0.2524; 0.5104 0.2486 0.4981; 0.3418 0.4979 0.0037; 0.4985 0.7481 0.9895; 0.5084 0.9166 0.2504; 0.5039 0.7470 0.5022; 0.4984 0.9132 0.7391; 0.8353 0.2426 0.9819; 0.6685 0.1636 0.2339; 0.8288 0.2396 0.5029; 0.8325 0.9251 0.1973; 0.6650 0.4943 0.4463; 0.8380 0.9323 0.7559", "Sc": "0.1702 0.4010 0.2342; 0.0019 0.4969 0.9954; 0.1610 0.7554 0.9887; 0.1579 0.7525 0.4858; 0.3308 0.0001 0.9922; 0.4993 0.2547 0.9853; 0.3381 0.9960 0.4837; 0.3296 0.1677 0.7247; 0.5093 0.4221 0.7324; 0.3377 0.6702 0.2379; 0.3281 0.4954 0.4846; 0.3307 0.6691 0.7413; 0.6601 0.0017 0.9789; 0.8278 0.4031 0.2402; 0.8373 0.7513 0.9780; 0.6679 0.6706 0.2339", "Zn": "0.1588 0.2526 0.5031; 0.1947 0.3982 0.7570; 0.9933 0.6761 0.2331; 0.6435 0.0184 0.5043; 0.6654 0.1614 0.7541; 0.8396 0.3909 0.7348; 0.6680 0.4993 0.9974; 0.8235 0.7126 0.5078; 0.6712 0.7051 0.7536", "N": "0.9936 0.0021 0.2314; 0.1663 0.2274 0.2026; 0.9884 0.1706 0.4586; 0.1476 0.4178 0.4622; 0.9947 0.0041 0.6960; 0.1481 0.2431 0.7330; 0.9977 0.1647 0.9679; 0.1792 0.4113 0.9817; 0.9923 0.5060 0.2262; 0.1597 0.7627 0.2202; 0.9964 0.6385 0.5305; 0.1540 0.9263 0.4600; 0.1604 0.7706 0.7174; 0.0007 0.6576 0.9259; 0.1479 0.9297 0.9654; 0.3363 0.9993 0.2263; 0.4961 0.2477 0.2215; 0.3447 0.1740 0.4709; 0.5149 0.4097 0.4753; 0.3311 0.9884 0.7163; 0.5066 0.2531 0.7154; 0.3272 0.1687 0.9613; 0.4986 0.4274 0.9610; 0.3473 0.4898 0.2255; 0.5031 0.7621 0.2121; 0.3388 0.6739 0.4701; 0.5086 0.9033 0.4681; 0.3346 0.4982 0.7137; 0.4985 0.7568 0.7180; 0.3384 0.6605 0.9765; 0.4954 0.9037 0.9609; 0.6700 0.9969 0.2198; 0.8374 0.2369 0.2069; 0.6687 0.1766 0.4476; 0.8297 0.4147 0.4831; 0.6684 0.9889 0.7262; 0.8370 0.2304 0.7157; 0.6745 0.1715 0.9874; 0.8325 0.4068 0.9453; 0.6560 0.4879 0.2361; 0.8363 0.7692 0.2180; 0.6515 0.6490 0.4755; 0.8413 0.7792 0.7165; 0.6606 0.6683 0.9730; 0.8485 0.9313 0.9745"}}, "run_times": ["one route's r²SCAN+rVV10 relaxations and elastic bands in our DFT code, with starts and steps from PET-MAD (93 atoms): 1,248 s on 8 vCPUs (Intel Xeon).", "a search for paths with PET-MAD, and its r²SCAN+rVV10 saddles in our DFT code, 2 runs (93 atoms): 1,979 to 5,269 s each on 16 vCPUs (AMD EPYC, Intel Xeon).", "r²SCAN+rVV10 single points in our DFT code, with a search for lower electronic states and Bader charges (93 atoms): 1,015 s on 8 vCPUs (Intel Xeon).", "the phases, bands and saddle relaxed again in r²SCAN, in our DFT code, with steps from PET-MAD (93 atoms): 1,435 s on 8 vCPUs (Intel Xeon).", "r²SCAN single points in our DFT code, with a search for lower electronic states (93 atoms): 482 s on 8 vCPUs (Intel Xeon).", "the phases, bands and saddle relaxed again in PBEsol, in our DFT code, with steps from PET-MAD (93 atoms): 472 s on 8 vCPUs (Intel Xeon).", "PBEsol single points in our DFT code, with a search for lower electronic states (93 atoms): 175 s on 8 vCPUs (Intel Xeon).", "the phases, bands and saddle relaxed again in LDA, in our DFT code, with steps from PET-MAD (93 atoms): 547 s on 8 vCPUs (AMD EPYC).", "LDA single points in our DFT code, with a search for lower electronic states (93 atoms): 167 s on 8 vCPUs (Intel Xeon).", "HSE06 single points in our DFT code, with a search for lower electronic states (93 atoms): 136 s on one H100.", "r²SCAN+rVV10 single points in our DFT code, with a search for lower electronic states and Berry phases (93 atoms): 487 s on 8 vCPUs (Intel Xeon).", "r²SCAN single points in our DFT code, with a search for lower electronic states and Berry phases (93 atoms): 658 s on 8 vCPUs (Intel Xeon).", "PBEsol single points in our DFT code, with a search for lower electronic states and Berry phases (93 atoms): 156 s on 8 vCPUs (Intel Xeon).", "LDA single points in our DFT code, with a search for lower electronic states and Berry phases (93 atoms): 268 s on 8 vCPUs (Intel Xeon)."]}